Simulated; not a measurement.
{"formula": "MgGa2O4", "space_group": "Cm", "property": "Bader charges", "method": {"name": "r²SCAN, with Bader's analysis of the density", "program": "our DFT code", "known_error": "In our tests on over 100 crystals, our DFT code's and VASP's mean charges of an element differed by 0.01 e in the median, and by about 0.3 e at most, in perchlorates, where our DFT code's match a calculation with all the electrons."}, "notes": ["Sites are numbered by element in the order of the structure's list, and are given only where an element's atoms differ by 0.05 e or more.", "A Bader charge is not an oxidation state: in a salt it's usually smaller, and in an alloy it also counts how the atoms share the space.", "Our own script averages the atoms' charges, and gives any maximum of the density on a bond between two like atoms of a non-metal or metalloid to those atoms.", "The remaining notes are on the crystal's structure and ground state.", "The gap in r²SCAN is typically 20 to 30% too narrow, by our tests."], "caution": "The crystal's structure or ground state is in some doubt; see the notes after the results.", "structure": {"cell": {"a": 10.115, "b": 5.895, "c": 14.3, "beta": 90.08}, "sites": [["Mg", "2a", 0, 0, 0], ["Mg", "2a", 0.0052, 0, 0.6243], ["Mg", "2a", 0.1666, 0, 0.1664], ["Mg", "2a", 0.3327, 0, 0.3331], ["Mg", "2a", 0.5007, 0, 0.4984], ["Mg", "2a", 0.8347, 0, 0.834], ["Ga", "2a", 0.327, 0, 0.7068], ["Ga", "2a", 0.3402, 0, 0.9573], ["Ga", "2a", 0.6604, 0, 0.0444], ["Ga", "2a", 0.6666, 0, 0.6616], ["Ga", "2a", 0.6727, 0, 0.2868], ["Ga", "2a", 0.9932, 0, 0.3778], ["Ga", "4b", 0.0827, 0.247, 0.8342], ["Ga", "4b", 0.2487, 0.2527, 0.4985], ["Ga", "4b", 0.4166, 0.2499, 0.1667], ["O", "2a", 0.0073, 0, 0.7627], ["O", "2a", 0.1644, 0, 0.9129], ["O", "2a", 0.1705, 0, 0.4211], ["O", "2a", 0.3293, 0, 0.5766], ["O", "2a", 0.3379, 0, 0.0889], ["O", "2a", 0.4946, 0, 0.2445], ["O", "2a", 0.5077, 0, 0.7509], ["O", "2a", 0.6618, 0, 0.9103], ["O", "2a", 0.67, 0, 0.4177], ["O", "2a", 0.821, 0, 0.5782], ["O", "2a", 0.8381, 0, 0.0871], ["O", "2a", 0.9954, 0, 0.2445], ["O", "4b", 0.075, 0.2413, 0.0868], ["O", "4b", 0.096, 0.2701, 0.5796], ["O", "4b", 0.2417, 0.2641, 0.7504], ["O", "4b", 0.2584, 0.2408, 0.2448], ["O", "4b", 0.4078, 0.2418, 0.4204], ["O", "4b", 0.4242, 0.2568, 0.9131]], "relaxed_in": "r²SCAN", "starting_structure": "a calculated one from the Alexandria database"}, "values": {"mean_charges_e": {"Mg": 1.75, "Ga": 1.97, "O": -1.42}, "charges_of_unlike_sites_e": {"Ga1": 1.93, "Ga2": 1.94, "Ga3": 1.94, "Ga4": 1.99, "Ga5": 1.94, "Ga6": 1.94, "Ga7": 1.99, "Ga8": 1.99, "Ga9": 1.99, "O1": -1.48, "O2": -1.4, "O3": -1.39, "O4": -1.39, "O5": -1.39, "O6": -1.39, "O7": -1.34, "O8": -1.39, "O9": -1.4, "O10": -1.43, "O11": -1.39, "O12": -1.39, "O13": -1.45, "O14": -1.48, "O15": -1.39, "O16": -1.45, "O17": -1.45, "O18": -1.45}, "mean_basin_volumes_Å3": {"Mg": 4.5, "Ga": 7.7, "O": 12.8}}, "ground_state": {"method": "r²SCAN", "program": "our DFT code", "energy_above_hull_meV_per_atom": 12, "magnetic_order": "none"}, "notes_on_the_results": {"notes": ["The remaining notes are on the crystal's structure and ground state.", "The crystal lies 12 meV per atom above another structure of this formula, one from OQMD in space group P4_122."]}, "run_times": {"this_property": ["Our DFT code, r²SCAN single point with Bader charges (42 atoms, 96 k-points): 45 s on 16 vCPUs (AMD EPYC)."]}}